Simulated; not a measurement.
{"formula": "Ag6In", "space_group": "R-3", "property": "plasma frequency and Fermi velocity", "method": {"name": "r²SCAN", "program": "The DFT code and BoltzTraP2 26.3.1", "known_error": "In our tests on 28 metals, its plasma frequencies missed the measured ones by 13% in the median and were mostly too high, most of all in the magnets Fe and FeSn, at 1.7 and 2.6 times the measured."}, "notes": ["BoltzTraP2 interpolated the bands from 882 irreducible k-points. The sums over the Fermi surface are at 300 K, without spin–orbit coupling. The plasma frequency is Drude's, unscreened. All electrons are taken to have one mean free path λ, which isn't calculated. Correlations that make electrons heavier are left out."], "structure": {"cell": {"a": 12.309, "c": 2.894}, "sites": [["Ag", "18f", 0.0503, 0.2422, 0.6475], ["In", "3a", 0, 0, 0]], "relaxed_in": "r²SCAN", "starting_structure": "a calculated one from the Alexandria database"}, "values": {"plasma_frequency_eV": 7.8, "rms_fermi_velocity_1e5_m_per_s": 12.2, "resistivity_times_mean_free_path_1e-16_ohm_m2": 10.4, "lowest_plasma_frequency_eV": 7.77, "highest_plasma_frequency_eV": 7.81, "resistivity_times_mean_free_path_along_best_axis_1e-16_ohm_m2": 9.95, "resistivity_times_mean_free_path_along_worst_axis_1e-16_ohm_m2": 10.6}, "ground_state": {"method": "r²SCAN", "program": "dft", "energy_above_hull_meV_per_atom": 50, "magnetic_order": "none"}, "notes_on_the_results": {"notes": ["The plasma frequency is 7.81 eV in the ab plane and 7.77 along c, with a root mean square of 7.80. On their own k-mesh, these sums have 0.28 states per eV and atom at the Fermi level.", "The resistivity times λ is 10.6 × 10⁻¹⁶ Ω m² in the ab plane and 9.95 along c, with a harmonic mean of 10.4."]}, "run_times": {"this_property": ["r²SCAN single point with band energies (7 atoms, 350 k-points, bands at 122 k-points): 16 s on 4 vCPUs (Intel Xeon).", "r²SCAN single point with band energies, 4 runs (7 atoms, 350 k-points): from 9 s (bands at 354 k-points) to 15 s (bands at 882 k-points) on 16 vCPUs (AMD EPYC), summing to 46 s.", "BoltzTraP2, band interpolation and Boltzmann transport, 3 runs (7 atoms, 5 bands): from 10 s (354 irreducible k-points) to 14 s (122 irreducible k-points) on 4 vCPUs (Intel Xeon), summing to 36 s.", "Together these used 16 vCPU-minutes."]}}